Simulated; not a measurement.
{"formula": "Cs3Sb2Cl9", "space_group": "P-3m1", "property": "the band gap as a Kohn–Sham gap plus an explicit derivative discontinuity", "method": {"name": "the GLLB-SC potential, starting from the crystal as relaxed in r²SCAN+rVV10", "program": "GPAW 26.7.0", "run_in": "GLLB-SC", "in_general": "Kuisma and colleagues' potential (2010) models exact exchange, and jumps when an electron is added. It runs self-consistently on the ground state's structure, in any antiferromagnetic order, without spin–orbit coupling. Against measured gaps (Tran and Blaha's list, 2017), at measured cells, ours err by 0.35 eV without bias for 29 common s–p semiconductors. They average 0.8 eV too high for 19 wide-gap insulators, and 0.9 too low for four copper(I) compounds. GPAW gives the levels and the discontinuity, and our own scripts find the band edges. Any check in JDFTx uses pseudopotentials from an atomic solver of our own, since it can't read GPAW's files."}, "values": {"band_gap_in_GLLB-SC_in_eV": 3.51, "excess_of_the_least_direct_gap_over_the_band_gap_in_GLLB-SC_in_eV": 0.1}, "structure": {"cell": {"a": 7.497, "c": 9.232}, "sites": [["Cs", "1a", 0, 0, 0], ["Cs", "2d", "1/3", "2/3", 0.3311], ["Sb", "2d", "1/3", "2/3", 0.8094], ["Cl", "3e", 0.5, 0, 0], ["Cl", "6i", 0.1714, 0.8286, 0.6611]], "relaxed_in": "r²SCAN+rVV10", "starting_structure": "a measured one from the Crystallography Open Database"}, "notes_on_the_results": {"notes": ["Band gap in GLLB-SC, by GPAW, on the structure that r²SCAN+rVV10 gave: 3.51 eV, indirect, from Γ to A. The least direct gap is 3.61 eV, at Γ.", "The Kohn–Sham levels lie 2.56 eV apart, and the derivative discontinuity raises the empty ones by 0.95 eV.", "Band gap in r²SCAN+rVV10 itself, by our DFT code in the ground state: 2.44 eV, indirect, from Γ to a point near k = (0, 0.17, 0.42). Here k is in the reciprocal axes of the conventional cell."]}, "run_times": {"this_calculation": ["GPAW, GLLB-SC ground state and band-edge search (14 atoms, 18 k-points): 5.3 min on 16 vCPUs (Intel Xeon)."]}}